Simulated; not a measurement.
{"formula": "Ag2Al2TeSe3", "space_group": "C2", "property": "point defect", "of": {"defect": "Te on Se's site", "site": ["Se", "4c", 0.2495, 0.2697, 0.7107]}, "method": {"name": "HSE06 supercell at one k-point, with the atoms held where r²SCAN+rVV10 left them after a search in PBEsol, and corrected for its size", "program": "VASP 6.6.1, with our DFT code for the band gap and the permittivities, and pydefect 0.10.1 for the correction"}, "notes": ["Charges from +2 to −2 were calculated, in a supercell of 48 atoms whose images lie 11.1 Å apart. There, at one mean-value k-point, away from Γ, VASP relaxed 16 defect structures with PBEsol, and then, with r²SCAN+rVV10, the best at each charge that the defect held. A relaxation stops, often at its first step in the second functional, once it is predicted to gain under 4 meV more in the first or 8 meV in the second, and that gain is counted. One that runs out of steps may have up to 50 meV left. The size correction (after Kumagai and Oba) uses a static permittivity of 8.4 to 8.9 by axis. Of two sites it is on the one that is lowest at a charge of 0, by 0.03 eV in PBEsol. Its other charges were started only there, and on another site its levels may differ.", "An electron that might trap itself beside it wasn't sought. Only the nearest neighbours are listed, so longer bonds may be left out.", "The remaining notes are on the crystal's structure and ground state.", "r²SCAN+rVV10 puts Cu's and Ag's filled d levels too high, so such a compound's gap is typically 0.6 to 1.1 eV too narrow, and can close."], "structure": {"cell": {"a": 12.573, "b": 6.013, "c": 6.137, "beta": 117.71}, "sites": [["Ag", "4c", 0.133, 0, 0.873], ["Al", "4c", 0.129, 0.5251, 0.3892], ["Te", "2a", 0, 0.2886, 0], ["Se", "2b", 0, 0.7369, 0.5], ["Se", "4c", 0.2495, 0.2697, 0.7107]], "relaxed_in": "r²SCAN+rVV10", "starting_structure": "a calculated one from the Open Quantum Materials Database"}, "values": {"host_band_gap_eV": 2.19, "stable_charges": [0], "transition_levels": []}, "ground_state": {"method": "r²SCAN+rVV10", "program": "our DFT code", "energy_above_hull_meV_per_atom": 29, "magnetic_order": "none"}, "notes_on_the_results": {"notes": ["VASP then ran HSE06 on two of the defect's structures and on the perfect cell, with the atoms held. Those are the states that were stable in r²SCAN or might become so, and the hybrid hasn't tested any other charge. The valence-band top is the perfect cell's highest level, moved by r²SCAN's step from its k-point to the true top, and the gap of 2.2 eV is HSE06's by our DFT code. These values leave out spin–orbit coupling, which narrows the ground state's gap by 0.06 eV.", "The defect is neutral at every Fermi level, with no level found in the gap. No positive state was found to be stable in the gap (though the crossing (+1/0) lies only 0.02 eV inside the valence band). No negative state was found to be stable in the gap.", "Counting from the valence-band top, the study from r²SCAN+rVV10's energies, in the same gap, has no level in the gap.", "At a charge of 0, it has 2 Al at 2.58 Å and 2 Ag at 2.75 Å, where Se had 2 Al at 2.40 Å and 2 Ag at 2.67 Å."], "on_the_method": {"known_error": "This sort of defect wasn't checked systematically, but donors' levels deeper than 0.1 eV were 0.3 eV from measured ones on average, and anion vacancies' 0.5 eV."}}, "run_times": {"this_property": ["Our DFT code, r²SCAN single point, 2 runs (8 atoms): 8 s (50 k-points) and 30 s (200 k-points) on 4 vCPUs.", "Our DFT code, r²SCAN single point with band energies, 2 runs (8 atoms, 50 k-points): 9 s (bands at 5 k-points) and 18 s (bands at 106 k-points) on 4 vCPUs (AMD EPYC).", "Our DFT code, HSE06 single point with band energies (8 atoms, 50 k-points, bands at 3 k-points): 92 s on 16 vCPUs (AMD EPYC).", "Our DFT code, r²SCAN single point with band energies (8 atoms, 5×5×5 k-mesh, bands at 4 k-points): 18 s on 4 vCPUs (AMD EPYC).", "Our DFT code, r²SCAN DFPT Γ-point phonons, permittivity and Born charges with their ground state (8 atoms, 75 k-points, 7×7×7 k-mesh for the density and further k-points of its own for the field's response): 78 s on 16 vCPUs (AMD EPYC).", "pydefect, finite-size charge corrections, 16 runs: 3 to 4 s each on 4 vCPUs (AMD EPYC), summing to 53 s.", "Its runs, timed or not, include those on the perfect crystal, and the semilocal search for the defect's structures."]}}